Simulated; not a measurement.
{"formula": "TiCuGa", "space_group": "Immm", "property": "relaxed structure and formation energy", "method": {"name": "r²SCAN", "program": "dft", "known_error": "On alloys and other crystals with few anions or none in our tests, it missed measured formation enthalpies by 0.05 eV per atom and volumes by 1.5% on average. Its competing phases and elements may have used any of our builds. Put on one zero, their energies agreed within 0.13 meV per atom in nine of ten, but about one magnetic run in fifty ended in another state."}, "notes": ["A learned potential took the relaxation's first steps, and DFT finished it. No distortion of lower symmetry was looked for, except any that an order of spins or orbitals brings, so the crystal may be unstable against one.", "The hull is built from a list of measured and predicted phases of these elements, in the same method. Most of those were relaxed by a learned potential and then loosely by DFT, which in a few left the potential's cell as it was.", "In our tests the cohesive energies of 22 transition metals missed by 0.4 eV per atom on average, and a compound carries its elements' errors in proportion.", "The states at the Fermi level are averaged over about 0.1 eV.", "The formation energy is relative to ω-Ti (lower in r²SCAN than its usual form), fcc Cu and α-Ga.", "r²SCAN can give a metal moments that are too large, or that the real one lacks, and can choose the wrong order."], "caution": "Some of these results are doubtful; see the notes after them.", "structure": {"cell": {"a": 4.138, "b": 5.731, "c": 7.279}, "sites": [["Ti", "4g", 0, 0.2559, 0], ["Cu", "4i", 0, 0, 0.3351], ["Ga", "4j", 0.5, 0, 0.1705]], "relaxed_in": "r²SCAN", "before_relaxation": {"source": "a calculated one from the Alexandria database", "space_group": "Immm", "cell": {"a": 4.19, "b": 5.706, "c": 7.377}, "sites": [["Ti", "4g", 0, 0.2539, 0], ["Cu", "4i", 0, 0, 0.3358], ["Ga", "4j", 0.5, 0, 0.1714]]}}, "values": {"formation_energy_eV_per_atom": -0.343, "energy_above_hull_meV_per_atom": 37, "cohesive_energy_eV_per_atom": 4.15, "band_gap_eV": 0.0, "states_at_fermi_level_per_eV_per_atom": 0.56, "unenhanced_sommerfeld_coefficient_mJ_per_K2_per_mol_of_atoms": 1.33, "density_g_per_cm3": 6.97, "volume_Å3_per_atom": 14.39, "magnetic_order": "antiferromagnetic", "kind_of_order_is_decided_in_this_method": true, "net_moment_μB_per_formula_unit": 0.0, "dimensions_of_bonding": 3, "is_polar": false, "nearest_neighbours_Å": {"Cu–Ga": 2.39, "Ti–Cu": 2.77}, "neighbours": {"Ti": "6 Cu (4 at 2.77 and 2 at 2.85 Å), 6 Ga (2 at 2.78 and 4 at 2.82 Å) and 2 Ti at 2.80 and 2.93 Å", "Cu": "4 Ga (2 at 2.39 and 2 at 2.87 Å), 1 Cu at 2.40 Å and 6 Ti (4 at 2.77 and 2 at 2.85 Å)", "Ga": "4 Cu (2 at 2.39 and 2 at 2.87 Å), 1 Ga at 2.48 Å and 6 Ti (2 at 2.78 and 4 at 2.82 Å)"}, "lowest_mixture_of_other_formulas": [{"formula": "Cu2TiGa", "space_group": "Fm-3m", "share_of_atoms": 0.667, "formation_energy_eV_per_atom": -0.265, "structure_is_from": "the Materials Project"}, {"formula": "TiGa", "space_group": "P4/mmm", "share_of_atoms": 0.333, "formation_energy_eV_per_atom": -0.527, "structure_is_from": "the Materials Project"}], "energy_above_that_mixture_meV_per_atom": 10}, "notes_on_the_results": {"notes": ["The crystal lies 37 meV per atom above another structure of this formula, one built by analogy with a form of HfCuGa, in space group P6_3/mmc. That structure has a formation energy of −0.379 eV per atom and 14.4 Å³ per atom, and is listed with 6 atoms in its primitive cell. On its own mesh of k-points, that structure's gap is zero in r²SCAN."]}, "run_times": {"relaxation_and_ground_state": ["The learned potential PET-MAD, first guess at the structure, which DFT may not use (6 atoms): 13 s on 4 vCPUs (Intel Xeon).", "r²SCAN single point, 6 runs: from 9 s (6 atoms, 96 k-points, spin-polarised) to 30 s (6 atoms, 768 k-points, spin-polarised, light settings) on 4 vCPUs (Intel Xeon), summing to 2.0 min.", "r²SCAN single point, 11 runs (spin-polarised): from 6 s (12 atoms, 180 k-points, light settings) to 52 s (24 atoms, 192 k-points, light settings) on 16 vCPUs, summing to 4.2 min.", "r²SCAN relaxation, 2 runs (576 k-points, spin-polarised): 15 s (6 atoms, 6 steps) and 61 s (12 atoms, 5 steps) on 16 vCPUs (Intel Xeon).", "r²SCAN single point, 2 runs (spin-polarised, light settings): 2.2 min (12 atoms, 180 k-points) and 2.3 min (6 atoms, 360 k-points) on 4 vCPUs (Intel Xeon).", "r²SCAN single point (12 atoms, 180 k-points, spin-polarised, light settings): 25 s on 16 vCPUs (Intel Xeon).", "r²SCAN single point with band energies (12 atoms, 576 k-points, bands at 369 k-points, spin-polarised): 57 s on 16 vCPUs (Intel Xeon).", "Together these used 2.3 vCPU-hours."]}}